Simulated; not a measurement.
{"step": "CH3CCHCCH2* → CH3CCHCCH* + H*", "face": "NiAl(100)", "about": "Part of a network of reactions for the thermal atomic layer deposition of NiAl on itself. The slab was cut from the crystal at rev-vdW-DF2's lattice (a = 2.881 Å), and is 8.6 Å thick, with its lowest 57% of atoms held and Al outermost. In rev-vdW-DF2 its surface energy is 26% above that of the lowest face that was tried, (110), at chemical potentials midway between those of the film's equilibria with its two neighbouring solids. In rev-vdW-DF2's tests of this slab with Cl, CO and an adatom, a finer k-mesh than the energies' moved an energy of adsorption by up to 0.02 eV (1.4%), a wider cell (where the site was the same) by 0.007 eV (0.4%), and more held layers by 0.03 eV (1.9%), where the percentages are of those energies' mean size.", "method": "Plane-wave PAW DFT in our DFT code. rev-vdW-DF2 made the structures and vibrations, from starts that learned potentials proposed, and r²SCAN+rVV10, optB88-vdW and RPBE are single points on those structures. optB88-vdW is close kin to rev-vdW-DF2, so their agreement shows little, and RPBE has no dispersion, so it binds large fragments too weakly. A star marks what is adsorbed. Each fragment is alone in its cell on a clean face, where a film that grows is crowded and rough. Energies are electronic, with no zero-point energy unless they say so. The slab is Al48Ni36, with its lowest 48 atoms held, in a cell of 1.00 nm² by 25 Å, with a dipole correction. Its k-mesh is 2×2 shifted for structures and 3×3 shifted for energies, which are extrapolated from a Gaussian smearing of 0.2 eV. Each energy had a search for lower electronic states. rev-vdW-DF2's also tested for a magnet, and the other methods have spin only where it found one. Wavenumbers are with the slab held still, so by the reduced mass the stretch of a bond to one of its atoms is too low, by up to about half where that atom is much the lighter. Reactants and products are each at their lowest found, and apart, from runs that aren't among those timed here. Atoms count as bonded within 1.22 times the sum of their covalent radii plus 0.1 Å, and hollows of different stacking aren't told apart.", "search": "The learned potential PET-MAD began 18 scans and 40 guesses with the bonds half made, and refined the lowest, which it also tried at 24 other places. Another learned potential climbed from 32 copies of the lowest tops. DFT tried 2 of the lowest paths, and a lower one may exist. Moves between sites and conformers are taken to be faster than the step. One calculator jumped between all these structures, which is the likely cause of any warning on its trajectory's energy.", "known_errors": ["Against 15 barriers of small molecules on Ru, Rh, Ir and NiAl, derived from measurements (three are those of functionals that match molecular beams, one of them RPBE), the mean absolute error was 0.41 eV (46% of the mean size) in rev-vdW-DF2, 0.50 (55%) in r²SCAN+rVV10, 0.35 (39%) in optB88-vdW and 0.16 (18%) in RPBE. On average rev-vdW-DF2 put the 7 from the gas 0.56 eV (77%) too low, the 5 splittings on the surface 0.29 eV (31%) too low and the 3 recombinations 0.28 eV (22%) too high. In rev-vdW-DF2, 29 differences between them of over 0.2 eV (0.87 on average) were 58% off, and 86% had the right sign. So rev-vdW-DF2 missed our pass mark (0.2 eV and 25%, with differences under 50% off and 85% right in sign). RPBE met it. Trends between faces are barely tested. No measured case had a halogen, a precursor or a large ligand, or was on Mo or a silicide.", "A random 162 steps were searched again on PET-MAD alone, about three times as hard and from another seed. In rev-vdW-DF2 its top was over 0.1 eV lower (about 14% of a typical barrier) in 24, and that much higher in 11. Only 10 of the lower ones were converged saddles that lead to the products, and those were at most 0.5 eV lower.", "As a test of the program alone, VASP made r²SCAN+rVV10 single points on the same structures for 1099 steps of smaller fragments without spin. Its barriers differed from our DFT code's by a mean 0.004 eV (0.6% of their mean size), and by at most 0.03."], "outcome": "The top is a saddle that was converged on DFT's forces, with a negative curvature along its mode. DFT relaxations from its two sides gave the structures before and after it. Those could stop at 0.05 eV/Å, so either may be a shelf and no true minimum.", "top_above_the_reactants_eV": {"rev-vdW-DF2": 1.06, "r²SCAN+rVV10": 1.11, "optB88-vdW": 1.06, "RPBE": 1.12, "range": "0.06 eV, 6% of their mean size (0.05 eV without RPBE)"}, "reaction_energy_eV": {"rev-vdW-DF2": 0.05, "r²SCAN+rVV10": 0.1, "optB88-vdW": -0.01, "RPBE": 0.08, "range": "0.11 eV, of values near zero (0.11 eV without RPBE)", "signs": "too near zero to tell"}, "rates": {"about": "By transition-state theory, at kT/h over the highest in free energy of the top and the two sides, with no tunnelling, diffusion or count of equivalent paths. Where two fragments meet, a constant is per site, and is to be multiplied by both coverages. The adsorbate's atoms vibrate harmonically on a rigid slab, with imaginary modes and those under 50 cm⁻¹ raised to that, which understates the entropy of what is loosely bound.", "°C": [200, 300, 400], "forward": {"rev-vdW-DF2_zero_point_change_to_the_top_eV": -0.19, "rev-vdW-DF2_prefactor_over_the_top_at_300_°C_per_s": "2.1e+13", "log10_rate_constant_per_s": {"rev-vdW-DF2": [4.0, 5.7, 6.9], "r²SCAN+rVV10": [3.4, 5.2, 6.5], "optB88-vdW": [4.0, 5.7, 6.9], "RPBE": [3.4, 5.2, 6.5], "range": [0.6, 0.5, 0.4], "range_without_RPBE": [0.6, 0.5, 0.4]}}, "backward": {"rev-vdW-DF2_zero_point_change_to_the_top_eV": -0.04, "rev-vdW-DF2_prefactor_over_the_top_at_300_°C_per_s": "2.0e+13", "log10_rate_constant_per_s": {"rev-vdW-DF2": [2.9, 4.8, 6.1], "r²SCAN+rVV10": [3.0, 4.8, 6.1], "optB88-vdW": [2.4, 4.4, 5.7], "RPBE": [2.7, 4.6, 5.9], "range": [0.6, 0.4, 0.4], "range_without_RPBE": [0.6, 0.4, 0.4]}}}, "in_rev-vdW-DF2": {"apart": {"CH3CCHCCH2*": "C to 1 Al; C to 2 Al (×2)", "CH3CCHCCH*": "C to 2 Al (×3); C to 1 Al", "H*": "H to 1 Al"}, "along_the_path": {"before": {"eV_against_the_top_on_the_structures_mesh": -1.06, "parting_C1–H3_Å": 1.11, "bonded": "C to 1 Al; C to 2 Al (×2)"}, "top": {"eV_against_the_top_on_the_structures_mesh": 0.0, "parting_C1–H3_Å": 1.78, "bonded": "C to 2 Al (×3); H to 1 Al"}, "after": {"eV_against_the_top_on_the_structures_mesh": -0.59, "parting_C1–H3_Å": 3.07, "bonded": "C to 2 Al (×3); H to 1 Al"}}, "at_the_top": {"bonds_to_the_slab_Å": {"C1–Al(s)": [2.11, 2.46], "H3–Al(s)": [1.73], "C4–Al(s)": [2.04, 2.06], "C7–Al(s)": [2.11, 2.23]}, "own_bonds_Å": {"C1–C4": 1.46, "C4–C5": 1.43, "C5–C7": 1.43, "C7–C8": 1.53}, "bader_charge_e": -3.21, "bader_charges_e": {"C1": -0.67, "C4": -1.01, "C5": -0.05, "C7": -0.99, "C8": 0.02}, "work_function_eV": {"clean": 4.22, "with_it": 3.95}, "largest_move_of_a_slab_atom_Å": 0.28, "wavenumbers_cm-1": "869i 103 133 172 190 222 265 283 326 399 413 522 570 690 772 884 940 983 998 1055 1103 1198 1209 1275 1343 1368 1424 1434 2896 2897 2900 2954 2959", "structure_Å": "C1 0.00 0.00 1.66; H2 0.09 0.41 2.69; H3 -1.67 -0.64 1.61; C4 0.78 -1.20 1.39; C5 1.85 -1.74 2.17; H6 2.00 -1.31 3.18; C7 2.81 -2.71 1.76; C8 3.71 -3.22 2.89; H9 4.60 -3.75 2.51; H10 3.16 -3.93 3.53; H11 4.06 -2.40 3.54; Al(s) -0.66 1.28 0.12; Al(s) 1.61 -0.19 -0.20; Al(s) -2.39 -0.96 0.07; Al(s) 0.10 -2.41 -0.11; Al(s) 2.47 -4.03 0.15; Al(s) 3.96 -1.82 0.07"}}, "run_times": ["a search for a fragment's poses with the learned potential PET-MAD (95 atoms): 1,125 s on 16 vCPUs (Intel Xeon).", "a search for a step's saddles with the learned potential PET-MAD (95 atoms): 1,179 s on 16 vCPUs (AMD EPYC).", "rev-vdW-DF2 search for a saddle and its ends in our DFT code, with the learned potential PET-MAD choosing the steps (95 atoms): 556 s on 16 vCPUs (AMD EPYC).", "rev-vdW-DF2 relaxation of a slab in our DFT code (84 atoms): 53 s on 16 vCPUs (Intel Xeon).", "rev-vdW-DF2 single point on a slab in our DFT code, with a search for lower electronic states, 3 runs (84 to 95 atoms): 25 to 592 s each on 16 vCPUs (AMD EPYC, Intel Xeon).", "r²SCAN+rVV10 single point on a slab in our DFT code, with a search for lower electronic states, 2 runs (84 to 95 atoms): 145 to 214 s each on 16 vCPUs (AMD EPYC, Intel Xeon).", "optB88-vdW single point on a slab in our DFT code, with a search for lower electronic states, 2 runs (84 to 95 atoms): 37 to 67 s each on 16 vCPUs (AMD EPYC, Intel Xeon).", "RPBE single point on a slab in our DFT code, with a search for lower electronic states, 2 runs (84 to 95 atoms): 35 to 58 s each on 16 vCPUs (AMD EPYC, Intel Xeon).", "searches for saddles and their ends with a learned potential, and not DFT (95 atoms): 24 s on one shared H100.", "rev-vdW-DF2 force constants of an adsorbate by finite differences in our DFT code, 2 runs (95 atoms): 407 to 1,504 s each on 16 vCPUs (AMD EPYC, Intel Xeon)."]}